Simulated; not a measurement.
{"film": "amorphous InGaZnO₄ (cooled at 270 K/ps)", "defect": "one added H", "method": "Plane-wave PAW DFT in VASP 6.6.1, with the potentials In_d, Ga_d_GW, Zn, O and H, at 450 eV, in a periodic amorphous cell of about 72 metal atoms, made self-consistent at the one k-point (¼, ¼, ¼). Each run begins with a rough one in PBEsol, which in a charged cell gives a BRMIX warning, as it starts from neutral atoms. Every run is a single point at a structure that r²SCAN relaxed in our DFT code, in a cell that a learned potential had quenched. A defect's structure is a minimum from a search about one site. It needn't be the lowest there, nor its charge the stable one. The cell has one defect for about 100 O, and a uniform background cancels any charge. Its O are matched to the perfect film's by the least movement, which also names any vacant site, and a distance from the defect is from the nearest of that site and its H. The O K edge is the absorption of X-rays by one O's 1s electron, in the dipole approximation, as the mean of three polarisations. The cell is made self-consistent, without spin, with a whole 1s electron or half of one taken from that O and from the cell, in the meta-GGA r²SCAN or LAK. With that density held, the empty levels are found at four special k-points. A line's energy is its level, plus the cost in total energy of the whole hole in the same functional, plus one constant for each method, which puts crystalline ZnO's highest peak at 537.6 eV, the median of seven published spectra, which span 1.1 eV. Lines are Gaussians, 1 eV wide at half height, and there are no vibrations or excitations of a second electron. Everything is for 528 to 548 eV. The edge is where the cross-section first reaches 0.25 Mb, the mean energy is weighted by it, and a peak is a maximum that stands out by 3% of the highest. An initial-state shift is the depth of r²SCAN's 1s level with no hole, less the mean in the perfect cell. For that, the levels of the half of the atoms that lie furthest from the defect are aligned with the perfect cell's. The O is the hydroxyl's, or at a vacancy the one within 4 Å whose level the vacancy changes most, up or down. It's compared with the O at the same site of the perfect film. A film's spectrum would be the mean over all its O. The initial-state shifts aren't corrected for the charged defect's periodic images or background. In, Ga and Zn count as bonded to O within 2.65, 2.35 and 2.5 Å, and to H within 2.45, 2.2 and 2.25, and H to O within 1.3.", "film's_making": "The film is modelled by 8 cubic, periodic and stoichiometric cells of 168 atoms, with no surface and no hydrogen of their own. A learned potential cooled each from a melt, at 270 K/ps from 1,900 to 700 K, at no pressure. r²SCAN relaxed the cells to zero pressure, though a cube keeps a shear stress of about 1 GPa, and aged them: it put a vacancy (neutral, and +2) or a proton at each O, or a hydride beside each metal atom, relaxed, undid that and relaxed again, and kept any form that was over 0.04 eV lower with no O–O or metal–metal bond. A wider search can still find lower ones. A sputtered or ALD film isn't made so, and its structure may differ.", "known_errors": "At three sites in r²SCAN with a whole hole, a 3×3×3 mesh in place of the four k-points changed the cross-section by 1% on average, and moved the edge and peaks by at most 0.1 eV, though a faint peak can come or go. No larger cell was tried, and no second code has repeated a spectrum.", "lab_check": "Six measured peaks of crystalline β-Ga₂O₃, In₂O₃ and Mg(OH)₂ were compared with our nearest ones. On the scale that we had fixed beforehand, from the highest peaks of ZnO and MgO, r²SCAN's with a whole hole were 1.0 eV off on average, or 30% of the peaks' spacing, which misses our bar of 15%. That matched different peaks of MgO, so after seeing the spectra we set the scale here on ZnO alone. On it the miss is 0.5 eV (15%) with a whole hole in either functional, which is no fresh test. Half a hole does as well on the oxides, but gives no separate first peak in the hydroxide. The heights weren't checked, and we found no measured spectrum of a film like these or of a defect.", "series": "O K edges: added H atoms in amorphous InGaZnO₄ (cooled at 270 K/ps)", "cell": {"name": "cell 3, site 101", "atoms_with_no_defect": "In24 Ga24 Zn24 O96", "side_Å": 13.01, "film's_density_g/cm³": 5.75}, "charge": "+1", "hydrogen_is": "a hydroxyl", "atoms_within_4_Å_of_the_defect_or_described_below,_by_their_numbers_in_this_cell,_xyz_in_Å": "H 168: 0.00 0.00 0.00; O 80: 0.32 0.19 0.90; O 154: 0.35 -0.55 -2.12; Zn 48: 1.41 -1.57 1.31; Zn 64: 1.55 1.85 0.71; In 19: -1.26 1.27 1.98; O 152: 0.89 2.22 -1.20; Ga 31: 1.26 -2.09 -1.71; Ga 32: 1.15 1.04 -2.58; O 148: 2.43 -1.76 -0.31; O 113: -0.16 -2.68 1.55; O 117: -2.06 2.37 0.43; Zn 66: -0.85 3.07 -0.88; O 101: -2.11 -0.51 2.70; O 123: 3.30 0.87 0.94; O 81: 0.45 2.78 2.15; O 104: 0.01 -3.39 -1.36; Zn 67: 3.60 -0.12 -0.75; Zn 62: -0.96 -0.83 -3.53; Ga 30: -0.89 -3.70 0.21; O 112: 2.94 0.62 -2.58", "O": "atom 80", "is": "a hydroxyl's O", "neighbours_(and_how_many_O_each_metal_has)": "Zn at 2.08 Å (5 O), Zn at 2.11 Å (4 O), In at 2.19 Å (5 O); H at 0.975 Å", "from_the_defect_Å": 0.98, "in_the_perfect_film": "Zn at 1.91 Å (4 O), Zn at 1.92 Å (5 O), In at 2.03 Å (5 O)", "moved_from_there_Å": 0.45, "initial-state_shift_in_r²SCAN_eV": 1.2, "of_which_the_change_from_the_perfect_film_eV": 1.99, "absorption_in_the_perfect_film": {"cross-section_in_Mb_at_every_0.5_eV_from_528_eV": {"r²SCAN, whole hole": "0.00 0.00 0.00 0.00 0.02 0.07 0.16 0.32 0.46 0.51 0.55 0.72 0.87 0.85 0.76 0.67 0.66 0.71 0.78 0.74 0.61 0.53 0.52 0.57 0.59 0.58 0.58 0.56 0.50 0.47 0.53 0.54 0.46 0.40 0.37 0.33 0.30 0.28 0.27 0.29 0.34", "r²SCAN, half a hole": "0.00 0.00 0.00 0.02 0.04 0.10 0.20 0.34 0.45 0.49 0.58 0.74 0.85 0.86 0.78 0.74 0.73 0.79 0.93 0.89 0.75 0.63 0.64 0.70 0.73 0.74 0.74 0.67 0.58 0.61 0.68 0.65 0.58 0.53 0.45 0.40 0.35 0.32 0.33 0.37 0.39", "LAK, whole hole": "0.00 0.00 0.00 0.01 0.04 0.09 0.19 0.34 0.45 0.51 0.62 0.80 0.87 0.83 0.75 0.62 0.61 0.68 0.76 0.69 0.57 0.51 0.51 0.55 0.54 0.54 0.55 0.52 0.47 0.46 0.53 0.53 0.46 0.40 0.36 0.31 0.29 0.27 0.27 0.30 0.33"}, "peaks_in_eV_(and_Mb)": {"r²SCAN, whole hole": "534.1 (0.88), 537.1 (0.79), 539.8 (0.59), 543.3 (0.55)", "r²SCAN, half a hole": "534.3 (0.87), 537.1 (0.94), 540.8 (0.75), 543.1 (0.68)", "LAK, whole hole": "533.9 (0.87), 537.0 (0.76), 539.6 (0.55), 543.2 (0.55)"}, "edge_eV": {"r²SCAN, whole hole": 531.3, "r²SCAN, half a hole": 531.18, "LAK, whole hole": 531.21}, "mean_energy_eV": {"r²SCAN, whole hole": 538.58, "r²SCAN, half a hole": 538.85, "LAK, whole hole": 538.48}}, "absorption_with_the_defect": {"cross-section_in_Mb_at_every_0.5_eV_from_528_eV": {"r²SCAN, whole hole": "0.00 0.00 0.00 0.00 0.00 0.00 0.00 0.00 0.00 0.03 0.08 0.17 0.36 0.62 0.87 1.22 1.55 1.44 1.16 0.96 0.81 0.85 1.01 1.03 0.81 0.56 0.50 0.56 0.62 0.64 0.58 0.50 0.45 0.40 0.36 0.33 0.29 0.24 0.23 0.24 0.25", "r²SCAN, half a hole": "0.00 0.00 0.00 0.00 0.00 0.00 0.00 0.00 0.01 0.03 0.08 0.19 0.33 0.42 0.48 0.65 0.88 1.02 1.12 1.09 0.98 1.03 1.26 1.41 1.19 0.93 0.80 0.79 0.84 0.86 0.80 0.73 0.65 0.57 0.50 0.43 0.34 0.30 0.29 0.28 0.29", "LAK, whole hole": "0.00 0.00 0.00 0.00 0.00 0.00 0.00 0.00 0.01 0.04 0.10 0.19 0.39 0.71 1.03 1.36 1.43 1.18 1.01 0.93 0.83 0.86 1.00 0.98 0.75 0.52 0.48 0.55 0.63 0.64 0.57 0.48 0.42 0.38 0.35 0.32 0.29 0.25 0.23 0.24 0.25"}, "peaks_in_eV_(and_Mb)": {"r²SCAN, whole hole": "536.1 (1.57), 539.3 (1.05), 542.3 (0.64)", "r²SCAN, half a hole": "537.1 (1.13), 539.4 (1.41), 542.3 (0.86)", "LAK, whole hole": "535.8 (1.46), 539.2 (1.02), 542.3 (0.65)"}, "edge_eV": {"r²SCAN, whole hole": 533.74, "r²SCAN, half a hole": 533.73, "LAK, whole hole": 533.68}, "mean_energy_eV": {"r²SCAN, whole hole": 539.19, "r²SCAN, half a hole": 540.01, "LAK, whole hole": 539.13}}, "change_from_the_perfect_film_eV": {"edge": {"r²SCAN, whole hole": 2.45, "r²SCAN, half a hole": 2.55, "LAK, whole hole": 2.47}, "mean energy": {"r²SCAN, whole hole": 0.61, "r²SCAN, half a hole": 1.15, "LAK, whole hole": 0.65}}, "run_times": ["r²SCAN ground state, with core levels and field gradients, in VASP, 2 runs (168 to 169 atoms): 626 to 680 s each on 16 vCPUs (AMD EPYC).", "r²SCAN single point with a core hole, and its absorption at that density, in VASP, 2 runs (168 to 169 atoms): 3,541 to 3,665 s each on 16 vCPUs (Intel Xeon).", "r²SCAN single point with half a core hole, and its absorption at that density, in VASP, 2 runs (168 to 169 atoms): 2,447 to 2,520 s each on 16 vCPUs (Intel Xeon).", "LAK single point with a core hole, and its absorption at that density, in VASP, 2 runs (168 to 169 atoms): 2,650 to 2,858 s each on 16 vCPUs (AMD EPYC, Intel Xeon).", "LAK ground state, with core levels and field gradients, in VASP, 2 runs (168 to 169 atoms): 549 to 758 s each on 16 vCPUs (AMD EPYC, Intel Xeon)."]}